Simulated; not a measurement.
{"material": "amorphous La₀.₈Sc₀.₂O₁.₅ on monolayer MoS₂", "family": "amorphous insulators on monolayer channels", "design": {"channel": "MoS2", "host": "La", "guest": "Sc", "share": 0.2, "nitrogen": 0}, "what": "one periodic stack of partly crystallised La₀.₈Sc₀.₂O₁.₅ and monolayer MoS₂, with two interfaces", "formula": "La32Mo12Sc8H8O64S24", "method": "A stack is periodic, with one perfect trigonal prismatic sheet of 12 formula units between the two faces of a film of the insulator. The film was melted and quenched alone by the learned potential PET-MAD, with every mass set to 25 u, and four hydrogens on each face, which extra anions balance (two H₂O in an oxide). Restraints kept it within 21 Å, the anions apart, and each hydrogen on an anion near its face. That potential, with D3's dispersion, laid the sheet on the film and set the stack's height. Then r²SCAN+rVV10 relaxed its atoms for up to about eight steps at Γ, and r²SCAN at one other k-point lined up the sheet and the film's middle by the potentials at their atoms. The insulator's edges are medians over 6 cells of the glass alone, which PET-MAD quenched and r²SCAN relaxed. They are from PBE0 with 1/ε∞ of exact exchange, in one snapshot of PET-MAD's zero-point and 300 K vibrations. The sheet is cut from the 2H crystal, as r²SCAN+rVV10 relaxes that. Its edges are the free sheet's in HSE06, each moved as spin–orbit coupling moves r²SCAN's. The code is our DFT code, but for the crystal, the spin–orbit shifts and the glass's ε∞, which are VASP's.", "check_against_measurements": {"summary": "This method failed its check, against 20 barriers for holes by photoemission on MoS₂ and WS₂ of one or more layers. A change of insulator was 1.31 eV off (root mean square), where 0.5 was allowed and predicting no change gives 1.28. The values were 1.0 eV off, and the worst, one each of TiO₂ and ZnO, 2.5 eV. Three changes of channel on silica were 0.95 eV off, against 0.57. Six conduction edges by internal photoemission were from 0.4 eV too low to 1.4 eV too high. These figures are from before hydrogen was tethered to the anions in the melt. The channel's gap, which the barrier for electrons subtracts, is unchecked, as are the density, the permittivity and the bonds.", "properties": {}}, "caveats": ["The barriers rest on the dipoles of the film's faces, which the potential and the assumed amount of hydrogen set, and the standard errors leave that out. The potential feels no long-range field, and nothing keeps a film unpolarised. So a stack's barriers are for the film's middle, between faces whose own can differ by 2 eV. An insulator that is grown on a sheet may meet it quite differently, and its screening of the sheet's gap isn't included.", "A stack has a gap if r²SCAN gives it over 0.3 eV at its one k-point. The others are averaged in, and the mean is unsound if they are the majority.", "By our own rule, a cell is partly crystallised if its cations' strongest Bragg peak is over half a perfect crystal's. Glassy ones have 0.15 to 0.4 of it, and some lie between.", "The hybrid's gaps of these glasses can miss those of real films by about 2 eV either way. Silica's is 9.9 eV against a measured 8.9 (Afanas'ev and Stesmans, 2000).", "The quick quench leaves defects in some films, such as molecules of water, or silicon with under four anions."], "this_stack": {"electron_barrier_ev": 3.612, "hole_barrier_ev": -0.375, "r2scan_gap_at_one_k_point_ev": 0.61}, "mean_of_all_stacks": {"electron_barrier_ev": 3.79, "hole_barrier_ev": -0.552, "percent_with_a_gap": 93.333}, "partly_crystallised": true, "strongest_bragg_peak_of_the_cations": 0.51, "closest_pair_across_without_hydrogen": {"atoms": "S–O", "angstrom": 2.91}, "hydrogens_on_no_anion": 0, "oxygens_with_two_or_more_hydrogens": 0, "quench_ps": 15.0, "structure_from_learned_potential": {"lattice_angstrom": [[11.0, 0.0, 0.0], [-5.5, 9.526, 0.0], [0.0, 0.0, 24.6]], "sites_fractional": [["Mo", 0.1923, 0.6841, 0.0701], ["S", 0.8571, 0.3506, 0.0072], ["S", 0.8584, 0.3516, 0.1328], ["Mo", 0.3597, 0.0197, 0.0695], ["S", 0.0257, 0.685, 0.0075], ["S", 0.0246, 0.6844, 0.1333], ["Mo", 0.1919, 0.1847, 0.0693], ["S", 0.8581, 0.8519, 0.0065], ["S", 0.8579, 0.8513, 0.1334], ["Mo", 0.3586, 0.5177, 0.069], ["S", 0.0241, 0.1837, 0.0063], ["S", 0.0249, 0.1835, 0.1321], ["Mo", 0.5266, 0.8535, 0.07], ["S", 0.1911, 0.5177, 0.0063], ["S", 0.1921, 0.5162, 0.1327], ["Mo", 0.5242, 0.35, 0.0688], ["S", 0.1917, 0.0177, 0.0068], ["S", 0.1927, 0.019, 0.1328], ["Mo", 0.6933, 0.6867, 0.0693], ["S", 0.3579, 0.351, 0.0056], ["S", 0.3588, 0.3514, 0.1323], ["Mo", 0.8575, 0.017, 0.0698], ["S", 0.5266, 0.6866, 0.0065], ["S", 0.5268, 0.6871, 0.1314], ["Mo", 0.6903, 0.1839, 0.0698], ["S", 0.3594, 0.8514, 0.0073], ["S", 0.3597, 0.8537, 0.1327], ["Mo", 0.8585, 0.5176, 0.0699], ["S", 0.5251, 0.1841, 0.0053], ["S", 0.5246, 0.1856, 0.1328], ["Mo", 0.0243, 0.8518, 0.0702], ["S", 0.6929, 0.5192, 0.0063], ["S", 0.6907, 0.5178, 0.1317], ["Mo", 0.0245, 0.3504, 0.0696], ["S", 0.692, 0.0185, 0.0065], ["S", 0.6919, 0.0186, 0.1336], ["O", 0.1471, 0.0141, 0.765], ["O", 0.9348, 0.7652, 0.5261], ["O", 0.1132, 0.4837, 0.7266], ["O", 0.1286, 0.9761, 0.2771], ["La", 0.6871, 0.6629, 0.5006], ["O", 0.059, 0.2777, 0.2615], ["O", 0.6533, 0.4652, 0.5892], ["O", 0.7052, 0.891, 0.3114], ["O", 0.036, 0.0809, 0.3622], ["La", 0.966, 0.6614, 0.8772], ["Sc", 0.9445, 0.943, 0.5555], ["O", 0.667, 0.4411, 0.4684], ["La", 0.3261, 0.622, 0.5212], ["Sc", 0.7137, 0.0687, 0.4801], ["O", 0.3611, 0.7751, 0.5936], ["O", 0.0436, 0.7397, 0.666], ["La", 0.2762, 0.9154, 0.6286], ["O", 0.5894, 0.589, 0.3429], ["La", 0.5934, 0.9271, 0.7467], ["La", 0.6237, 0.8839, 0.6066], ["O", 0.4541, 0.1678, 0.7424], ["O", 0.4864, 0.6208, 0.4464], ["Sc", 0.6135, 0.7548, 0.3811], ["La", 0.4987, 0.396, 0.4017], ["La", 0.2363, 0.5449, 0.3865], ["Sc", 0.583, 0.5668, 0.6427], ["La", 0.9387, 0.2482, 0.7041], ["O", 0.1016, 0.1809, 0.6741], ["La", 0.4839, 0.8156, 0.8777], ["La", 0.8345, 0.3968, 0.4214], ["O", 0.0362, 0.1585, 0.5335], ["O", 0.5213, 0.0375, 0.4841], ["O", 0.681, 0.8484, 0.8301], ["O", 0.4331, 0.7627, 0.3557], ["O", 0.3613, 0.2661, 0.4927], ["O", 0.4218, 0.1563, 0.6094], ["O", 0.6808, 0.3729, 0.3486], ["La", 0.5488, 0.2494, 0.5282], ["La", 0.3584, 0.9368, 0.4025], ["La", 0.2775, 0.9001, 0.7857], ["La", 0.6382, 0.6217, 0.7856], ["O", 0.3892, 0.4272, 0.6676], ["O", 0.383, 0.7176, 0.7978], ["O", 0.7866, 0.8031, 0.4206], ["O", 0.7444, 0.9266, 0.5228], ["La", 0.2423, 0.2491, 0.5975], ["O", 0.3964, 0.1602, 0.3643], ["O", 0.0022, 0.4644, 0.888], ["O", 0.7466, 0.2414, 0.2657], ["La", 0.3015, 0.6042, 0.6712], ["O", 0.9469, 0.6351, 0.4162], ["O", 0.878, 0.7794, 0.7721], ["La", 0.9746, 0.8253, 0.3595], ["La", 0.2865, 0.2536, 0.7474], ["O", 0.0901, 0.2538, 0.7959], ["O", 0.1501, 0.9281, 0.4375], ["O", 0.1733, 0.7852, 0.3392], ["O", 0.5265, 0.6428, 0.5723], ["O", 0.4726, 0.3017, 0.2629], ["O", 0.7624, 0.138, 0.4047], ["La", 0.9713, 0.9165, 0.6905], ["La", 0.969, 0.4958, 0.2738], ["La", 0.1761, 0.4959, 0.821], ["La", 0.6448, 0.5346, 0.2648], ["La", 0.4997, 0.8148, 0.2674], ["O", 0.8394, 0.0167, 0.7369], ["O", 0.5566, 0.7255, 0.6885], ["O", 0.813, 0.8382, 0.6167], ["La", 0.9024, 0.5811, 0.5957], ["O", 0.0844, 0.6638, 0.8033], ["O", 0.1842, 0.4404, 0.5873], ["O", 0.0101, 0.8984, 0.8907], ["O", 0.3666, 0.5657, 0.8875], ["O", 0.1152, 0.9959, 0.6014], ["O", 0.6649, 0.0733, 0.6639], ["La", 0.8694, 0.1276, 0.3283], ["O", 0.2164, 0.6836, 0.2428], ["O", 0.4719, 0.3905, 0.8059], ["O", 0.8695, 0.3997, 0.6498], ["O", 0.1361, 0.4029, 0.4668], ["Sc", 0.019, 0.3524, 0.5328], ["La", 0.1513, 0.1725, 0.446], ["O", 0.2521, 0.725, 0.4532], ["Sc", 0.2285, 0.8742, 0.2705], ["O", 0.884, 0.638, 0.281], ["O", 0.8051, 0.2597, 0.5135], ["La", 0.622, 0.266, 0.6722], ["O", 0.246, 0.8213, 0.8848], ["O", 0.694, 0.5316, 0.7019], ["La", 0.2319, 0.2071, 0.2958], ["O", 0.4474, 0.5773, 0.247], ["O", 0.0, 0.4157, 0.3518], ["O", 0.7702, 0.5215, 0.8259], ["O", 0.0328, 0.5569, 0.5273], ["O", 0.3539, 0.8512, 0.7044], ["O", 0.7686, 0.3024, 0.7551], ["O", 0.4372, 0.9881, 0.2848], ["O", 0.5162, 0.0133, 0.8245], ["Sc", 0.0704, 0.731, 0.4752], ["La", 0.9366, 0.997, 0.819], ["Sc", 0.5454, 0.2027, 0.305], ["La", 0.6022, 0.2719, 0.8181], ["O", 0.2733, 0.3519, 0.3751], ["La", 0.9147, 0.5594, 0.7372], ["H", 0.4015, 0.5411, 0.2126], ["H", 0.2234, 0.6616, 0.2053], ["H", 0.0455, 0.2544, 0.2233], ["H", 0.7341, 0.2061, 0.2291], ["H", 0.9843, 0.4046, 0.919], ["H", 0.2641, 0.8876, 0.9136], ["H", 0.0555, 0.948, 0.9235], ["H", 0.367, 0.5062, 0.9159]]}, "structure_after_r2scan": {"lattice_angstrom": [[11.0, 0.0, 0.0], [-5.5, 9.526, 0.0], [0.0, 0.0, 24.6]], "sites_fractional": [["Mo", 0.2248, 0.7239, 0.0683], ["S", 0.8893, 0.3903, 0.0066], ["S", 0.8939, 0.3923, 0.1334], ["Mo", 0.3927, 0.0588, 0.0693], ["S", 0.0573, 0.7239, 0.0054], ["S", 0.0599, 0.7265, 0.1325], ["Mo", 0.2268, 0.2258, 0.0677], ["S", 0.8917, 0.8917, 0.0053], ["S", 0.893, 0.8925, 0.1329], ["Mo", 0.3923, 0.5587, 0.0676], ["S", 0.0584, 0.2248, 0.0044], ["S", 0.0596, 0.2249, 0.1308], ["Mo", 0.5597, 0.8922, 0.0686], ["S", 0.2245, 0.5581, 0.0039], ["S", 0.2262, 0.5571, 0.1309], ["Mo", 0.558, 0.3909, 0.069], ["S", 0.2267, 0.0581, 0.0052], ["S", 0.2258, 0.0597, 0.1324], ["Mo", 0.7267, 0.7266, 0.0688], ["S", 0.3935, 0.3926, 0.0043], ["S", 0.3914, 0.3923, 0.1317], ["Mo", 0.8919, 0.0576, 0.0686], ["S", 0.5602, 0.726, 0.0046], ["S", 0.5592, 0.7257, 0.1314], ["Mo", 0.7246, 0.2246, 0.0702], ["S", 0.3931, 0.8925, 0.0056], ["S", 0.3913, 0.8899, 0.1324], ["Mo", 0.8925, 0.5583, 0.0696], ["S", 0.5594, 0.2249, 0.0057], ["S", 0.5576, 0.225, 0.1335], ["Mo", 0.0586, 0.8922, 0.0688], ["S", 0.7262, 0.5584, 0.0055], ["S", 0.725, 0.5584, 0.1324], ["Mo", 0.0588, 0.392, 0.0681], ["S", 0.7257, 0.0597, 0.0053], ["S", 0.7257, 0.057, 0.1329], ["O", 0.1393, 0.0096, 0.7676], ["O", 0.9202, 0.7481, 0.5244], ["O", 0.1044, 0.4633, 0.7295], ["O", 0.1155, 0.97, 0.2652], ["La", 0.6692, 0.6431, 0.5011], ["O", 0.0633, 0.2691, 0.262], ["O", 0.644, 0.4526, 0.5896], ["O", 0.6905, 0.8794, 0.3121], ["O", 0.0237, 0.0661, 0.3609], ["La", 0.9574, 0.6679, 0.8698], ["Sc", 0.9323, 0.9236, 0.5571], ["O", 0.6621, 0.4206, 0.4663], ["La", 0.3084, 0.6068, 0.523], ["Sc", 0.701, 0.0466, 0.4814], ["O", 0.3477, 0.7588, 0.5956], ["O", 0.0375, 0.7257, 0.6686], ["La", 0.2677, 0.902, 0.6295], ["O", 0.5421, 0.5697, 0.3395], ["La", 0.5894, 0.9182, 0.7476], ["La", 0.6133, 0.8679, 0.607], ["O", 0.4426, 0.1628, 0.7448], ["O", 0.4673, 0.6089, 0.4471], ["Sc", 0.5931, 0.7403, 0.3817], ["La", 0.498, 0.3792, 0.3983], ["La", 0.2312, 0.5248, 0.3887], ["Sc", 0.5773, 0.5577, 0.6434], ["La", 0.9255, 0.2327, 0.7031], ["O", 0.093, 0.1659, 0.6781], ["La", 0.4743, 0.7951, 0.8768], ["La", 0.8502, 0.385, 0.4354], ["O", 0.0281, 0.1429, 0.5368], ["O", 0.5101, 0.0189, 0.4846], ["O", 0.6765, 0.841, 0.8357], ["O", 0.4174, 0.7607, 0.358], ["O", 0.3592, 0.2469, 0.4854], ["O", 0.4107, 0.144, 0.6098], ["O", 0.6814, 0.383, 0.3286], ["La", 0.538, 0.2319, 0.5277], ["La", 0.3433, 0.925, 0.4043], ["La", 0.2703, 0.8972, 0.7852], ["La", 0.6332, 0.6131, 0.785], ["O", 0.3837, 0.4166, 0.6707], ["O", 0.3862, 0.6866, 0.7973], ["O", 0.7635, 0.772, 0.4185], ["O", 0.7364, 0.9059, 0.5237], ["La", 0.2318, 0.2332, 0.6021], ["O", 0.4038, 0.1511, 0.3566], ["O", 0.0007, 0.4746, 0.8959], ["O", 0.7404, 0.223, 0.2625], ["La", 0.2954, 0.5922, 0.6747], ["O", 0.9396, 0.615, 0.4072], ["O", 0.8808, 0.7665, 0.7865], ["La", 0.9559, 0.8188, 0.3571], ["La", 0.277, 0.2505, 0.7517], ["O", 0.0829, 0.2445, 0.8049], ["O", 0.1334, 0.9168, 0.4382], ["O", 0.1601, 0.7923, 0.3374], ["O", 0.5109, 0.6256, 0.5738], ["O", 0.4573, 0.2939, 0.2532], ["O", 0.7607, 0.1294, 0.4085], ["La", 0.9637, 0.9024, 0.6927], ["La", 0.9235, 0.4914, 0.2932], ["La", 0.1646, 0.4848, 0.8246], ["La", 0.621, 0.5328, 0.2633], ["La", 0.4813, 0.8061, 0.2702], ["O", 0.8334, 0.9995, 0.7387], ["O", 0.5523, 0.716, 0.6894], ["O", 0.8011, 0.8145, 0.6186], ["La", 0.8919, 0.5701, 0.595], ["O", 0.0851, 0.6558, 0.8021], ["O", 0.1685, 0.4248, 0.5903], ["O", 0.0195, 0.9074, 0.8975], ["O", 0.3488, 0.5425, 0.8997], ["O", 0.1015, 0.9779, 0.6048], ["O", 0.66, 0.0627, 0.6638], ["La", 0.8615, 0.1233, 0.3297], ["O", 0.1838, 0.6626, 0.2464], ["O", 0.4614, 0.3902, 0.813], ["O", 0.8603, 0.3884, 0.6508], ["O", 0.1165, 0.3833, 0.4688], ["Sc", 0.0063, 0.3256, 0.5374], ["La", 0.14, 0.157, 0.4473], ["O", 0.2334, 0.7099, 0.4541], ["Sc", 0.2087, 0.8616, 0.2657], ["O", 0.861, 0.6531, 0.2778], ["O", 0.7914, 0.2313, 0.5186], ["La", 0.6108, 0.2534, 0.6722], ["O", 0.2392, 0.8091, 0.886], ["O", 0.6924, 0.5287, 0.7035], ["La", 0.2216, 0.1906, 0.2962], ["O", 0.4275, 0.5814, 0.2322], ["O", 0.9893, 0.3914, 0.3577], ["O", 0.7598, 0.5007, 0.827], ["O", 0.9972, 0.5273, 0.5203], ["O", 0.3512, 0.8449, 0.7071], ["O", 0.7552, 0.2815, 0.7556], ["O", 0.4221, 0.9807, 0.2686], ["O", 0.5031, 0.9967, 0.8262], ["Sc", 0.0508, 0.7157, 0.4705], ["La", 0.9336, 0.9926, 0.8226], ["Sc", 0.5372, 0.1953, 0.293], ["La", 0.5908, 0.2619, 0.8181], ["O", 0.2658, 0.3308, 0.3778], ["La", 0.9096, 0.5414, 0.7366], ["H", 0.335, 0.4993, 0.2309], ["H", 0.1891, 0.6184, 0.2131], ["H", 0.0341, 0.2419, 0.2248], ["H", 0.7394, 0.1872, 0.2266], ["H", 0.9309, 0.382, 0.9069], ["H", 0.2674, 0.883, 0.9126], ["H", 0.1052, 0.9647, 0.917], ["H", 0.3861, 0.4825, 0.8891]]}, "definitions": "The barrier for holes is the channel's valence edge less the insulator's, and that for electrons is the insulator's conduction edge less the channel's. By our own rule, the glass's valence edge passes over one filled level for every 20 anions, which in oxides usually puts it 0.2 to 0.7 eV under the highest, and with nitrogen can put it further. Its conduction edge passes over up to as many empty levels that are spread over fewer than ten atoms.", "run_times": ["r²SCAN and HSE06 on the channel in our DFT code, 2 runs (3 to 12 atoms): 8 to 30 s each on 16 vCPUs (AMD EPYC, Intel Xeon).", "melt, quench and vibrations of the glass with PET-MAD, 6 runs (100 atoms): 1,864 to 2,225 s each on 4 vCPUs (AMD EPYC).", "r²SCAN relaxation of the glass in our DFT code, 6 runs (100 atoms): 293 to 573 s each on 16 vCPUs (AMD EPYC, Intel Xeon).", "levels of the glass in our DFT code, once with HSE06 and twice with dielectric-dependent PBE0, 6 runs (100 atoms): 297 to 589 s each on 16 vCPUs (AMD EPYC, Intel Xeon).", "melt and quench of the film with PET-MAD, 16 runs (112 atoms): 805 to 1,923 s each on 4 vCPUs (AMD EPYC, Intel Xeon).", "relaxation of the sheet on the film with PET-MAD and D3, 16 runs (148 atoms): 328 to 541 s each on 4 vCPUs (AMD EPYC).", "r²SCAN+rVV10 relaxation of the stack in our DFT code, 15 runs (148 atoms): 87 to 281 s each on 16 vCPUs (AMD EPYC, Intel Xeon).", "r²SCAN+rVV10 relaxation of the stack in our DFT code, with no result as it stopped with an error, 2 runs: 368 to 501 s each on 16 vCPUs (AMD EPYC, Intel Xeon)."]}